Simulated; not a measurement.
{"formula": "YCoF5", "space_group": "C2/c", "property": "relaxed structure and formation energy", "method": {"name": "r²SCAN+U (U = 2.3 eV on Co)", "program": "dft", "known_error": "On oxides and halides with a U in our tests, it missed measured formation enthalpies by 0.03 eV per atom and volumes by 1% on average. Its competing phases and elements may have used any of our builds. Put on one zero, their energies agreed within 0.13 meV per atom in nine of ten, but about one magnetic run in fifty ended in another state."}, "notes": ["A learned potential took the relaxation's first steps, and DFT finished it. No distortion of lower symmetry was looked for, except any that an order of spins or orbitals brings, so the crystal may be unstable against one.", "The hull is built from a list of measured and predicted phases of these elements, in the same method. Most of those were relaxed by a learned potential and then loosely by DFT, which in a few left the potential's cell as it was.", "The energies of the metals with a U, and of O₂, F₂ and Cl₂, each have a shift that is fitted to measured formation enthalpies.", "In our tests on fluorides of Cr and Co, the method favoured the metal's higher valence by about 0.2 eV per metal atom, which bears on the energy above the hull.", "A label such as F1 counts that element's sites, in the structure's order.", "The formation energy is relative to hcp Y (ferromagnetic in r²SCAN, unlike the real metal; the moments lower that metal by about 40 meV per Y atom), Co's fitted energy and F₂'s fitted energy.", "In our tests on five chlorides and bromides, the gap in r²SCAN with a U was up to 1.5 eV too narrow. We have tested no fluoride, whose gap may be several eV too narrow.", "r²SCAN+U can choose the wrong magnetic order, or give one to a crystal that really has none."], "caution": "Some of these results are doubtful; see the notes after them.", "values": {"formation_energy_eV_per_atom": -3.518, "energy_above_hull_meV_per_atom": 67, "band_gap_eV": 3.97, "gap_is_direct": false, "least_direct_gap_eV": 3.99, "density_g_per_cm3": 3.93, "volume_Å3_per_atom": 14.65, "magnetic_order": "antiferromagnetic", "kind_of_order_is_decided_in_this_method": true, "net_moment_μB_per_formula_unit": 0.0, "dimensions_of_bonding": 3, "is_polar": false, "nearest_neighbours_Å": {"Co–F": 1.98, "Y–F": 2.13}, "neighbours": {"Y": "7 F at 2.13 to 2.35 Å [distorted YF₇ pentagonal bipyramid]", "Co": "6 F (2 at 1.98, 2 at 2.02 and 2 at 2.11 Å) [CoF₆ octahedron, angles 76 to 104°]", "F1": "2 Co at 2.02 Å (137° apart) and 1 Y at 2.23 Å", "F2": "1 Co at 2.11 Å and 2 Y at 2.25 and 2.35 Å", "F3": "1 Co at 1.98 Å and 1 Y at 2.13 Å"}, "shortest_distances_of_other_pairs_Å": {"Y–Co": 3.52, "Co–Co": 3.75, "Y–Y": 3.82}, "lowest_mixture_of_other_formulas": [{"formula": "YF3", "space_group": "Pnma", "share_of_atoms": 0.571, "formation_energy_eV_per_atom": -4.502, "structure_is_from": "the Materials Project"}, {"formula": "CoF2", "space_group": "P4_2/mnm", "share_of_atoms": 0.429, "formation_energy_eV_per_atom": -2.363, "structure_is_from": "the Materials Project"}], "energy_above_that_mixture_meV_per_atom": 67}, "structure": {"cell": {"a": 8.975, "b": 6.667, "c": 7.509, "beta": 114.11}, "sites": [["Y", "4e", 0, 0.4467, 0.25], ["Co", "4a", 0, 0, 0], ["F", "4e", 0, 0.1119, 0.25], ["F", "8f", 0.0101, 0.3136, 0.9653], ["F", "8f", 0.2403, 0.0274, 0.6264]], "relaxed_in": "r²SCAN+U (U = 2.3 eV on Co)", "before_relaxation": {"source": "a calculated one from the Alexandria database", "space_group": "C2/c", "cell": {"a": 9.066, "b": 6.737, "c": 7.6, "beta": 114.3}, "sites": [["Y", "4e", 0, 0.4468, 0.25], ["Co", "4a", 0, 0, 0], ["F", "4e", 0, 0.1116, 0.25], ["F", "8f", 0.0099, 0.3137, 0.9652], ["F", "8f", 0.24, 0.0263, 0.6252]]}}, "notes_on_the_results": {"notes": ["Through its 7 F, Y shares edges with 2 Y and 2 Co, and corners with 4 Co. Through its 6 F, Co shares edges with 2 Y, and corners with 4 Y and 2 Co (Co–F–Co 137°).", "Another structure of this formula, one from the Materials Project in space group Immm, lies 184 meV per atom above the crystal.", "Occupations of the d shells' natural orbitals, out of 1 for each spin, with U = 2.3 eV on Co: Co, majority 1.00 × 4, 0.99 and minority 1.00 × 2, 0.10, 0.07, 0.03.", "The electrons with a U may settle in several states, and this is the lowest that a search found in this cell.", "The band gap is indirect, from the zone-boundary point k = (1, 0, 0) to the zone-boundary point k = (0.5, 0.5, −0.5). The least direct gap lies at the zone-boundary point k = (0.5, 0.5, 0). Here k is in the reciprocal axes of the conventional cell."]}, "run_times": {"relaxation_and_ground_state": ["The learned potential PET-OMat, first guess at the structure, which DFT may not use (14 atoms): 11 s on 4 vCPUs (AMD EPYC).", "r²SCAN+U single point, 15 runs: from 7 s (14 atoms, 32 k-points, light settings) to 40 s (28 atoms, 21 k-points, spin-polarised, light settings) on 4 vCPUs (AMD EPYC), summing to 4.8 min.", "r²SCAN+U single point, 4 runs (spin-polarised): from 14 s (28 atoms, 24 k-points, light settings) to 27 s (14 atoms, 192 k-points) on 16 vCPUs (AMD EPYC), summing to 70 s.", "r²SCAN+U search for the lowest filling of the orbitals, 2 runs (14 atoms, 16 k-points, spin-polarised, light settings): 23 s to 3.5 min each on 4 vCPUs (AMD EPYC).", "r²SCAN+U relaxation (14 atoms, 48 k-points, spin-polarised, 5 steps): 14 s on 16 vCPUs (AMD EPYC).", "r²SCAN+U single point with band energies, 2 runs (14 atoms, 192 k-points, spin-polarised): 27 s (bands at 95 k-points) and 30 s (bands at 169 k-points) on 16 vCPUs (AMD EPYC).", "Together these used 73 vCPU-minutes."]}}